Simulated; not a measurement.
{"title": "On β-ZrF₄(100) with one added ZrF₄ unit, SiCl₄ hands one Cl to one Zr atom, and leaves with one of the surface's halogen atoms", "sort": "barrier of a ligand exchange", "process": "A model of a step in thermal atomic layer etching. Materials and reagents are varied systematically, so this pair needn't be a known or workable etch.", "equation": "F* + SiCl₄ → Cl* + SiFCl₃", "notation": "A star marks what is bound to the surface. Each gas is the one written molecule, though some would condense or form dimers, as those of Al and Ga do strongly.", "surface": "β-ZrF₄(100) with one added ZrF₄ unit. The reacting atom is the added Zr. It starts with 6 F as neighbours, of which 2 F are terminal. Only paths that hand the ligand to that atom were searched. A deeper search found a form 0.06 eV lower in r²SCAN+rVV10, from which no path was sought.", "series": [{"series": "On fluorides and fluorinated surfaces, SiCl₄ hands one Cl to a metal atom, and leaves with one of the surface's halogen atoms", "what_changes": "the surface", "here": "β-ZrF₄(100) with one added ZrF₄ unit"}, {"series": "On surfaces of ZrF₄, SiCl₄ hands one Cl to a metal atom, and leaves with one of the surface's halogen atoms", "what_changes": "the face or the site", "here": "β-ZrF₄(100) with one added ZrF₄ unit"}, {"series": "On β-ZrF₄(100) with one added ZrF₄ unit, a reagent hands one Cl to one Zr atom, and leaves with one of the surface's halogen atoms", "what_changes": "the reagent", "here": "SiCl₄"}, {"series": "On β-ZrF₄(100) with one added ZrF₄ unit, MCl₄ hands one Cl to one Zr atom, and leaves with one of the surface's halogen atoms", "what_changes": "the central atom M", "here": "Si"}, {"series": "On β-ZrF₄(100) with one added ZrF₄ unit, a compound of Si hands one Cl to one Zr atom, and leaves with one of the surface's halogen atoms", "what_changes": "the ligands that stay", "here": "SiCl₄"}, {"series": "On β-ZrF₄(100) with one added ZrF₄ unit, SiCl₄ hands one Cl after another to one Zr atom", "what_changes": "the number that the atom has already", "here": 0}, {"series": "On β-ZrF₄(100) with one added ZrF₄ unit, SiL₄ hands one L to one Zr atom, and leaves with one of the surface's halogen atoms", "what_changes": "the ligand L", "here": "Cl"}], "method": {"slab": "The slab was cut from the crystal, at r²SCAN+rVV10's lattice, as a stoichiometric and nonpolar one whose ending the learned potential PET-MAD chose. Both its sides were relaxed in r²SCAN+rVV10 before its lowest atoms were held. One formula unit was then put on top, in the lowest place that the potential found, as a model of a rough surface. A search with that potential then led to a lower form of its top, which DFT confirmed and relaxed. For this record DFT relaxed all but the 54 held atoms of the slab's 165 (Zr₃₃F₁₃₂), in a periodic cell of 12.59 by 12.59 Å at 75° (1.54 nm²) that is 32.5 Å high.", "dft": "Plane-wave PAW DFT, with a cutoff of 570 eV (around which the plane waves fade out), the Γ point alone, Gaussian smearing of 0.02 eV and a dipole correction. Each gas is one molecule in a box, at the same cutoff. Structures were converged on r²SCAN+rVV10's own forces, to 0.03 eV/Å unless a doubt says otherwise, by our optimiser, in which a learned potential only chooses the next point. Each energy is then a single point with a search for lower electronic states, magnetic ones included. The values in HSE06-D3(BJ), rev-vdW-DF2, RPBE and ωB97M-V are such single points on r²SCAN+rVV10's structures, and not those methods' own minima or saddles. RPBE has no dispersion term, so can put a state that dispersion binds, as it does a large adsorbed molecule, far too high.", "search": "Paths were searched with the potential PET-MAD (PET-MAD-S 1.6, learned from r²SCAN without spin), with D3(BJ) added. From 56 choices of reacting atoms it relaxed 224 poses with the bonds half made, tried to climb from 34 of them to saddles, and drove the bonds from 20 other starts, and found 35 paths, repeats included. The choices were of these sorts: Si goes to a terminal F of the same Zr atom; Si goes to a terminal F that isn't bonded to that Zr atom; Si goes to a bridging F of the same Zr atom; Si goes to a bridging F that isn't bonded to that Zr atom. 4 of the lowest paths were then tried in DFT. The record gives one that runs downhill from the gas if there is one, and otherwise the lowest, preferring those without side reactions. Each saddle has a negative curvature in DFT, and was followed down on both sides. A lower path, or another reaction altogether, may exist. Any barrier between the gas and the path's start wasn't searched for in DFT. Where a path's products lie above its saddle, it was ranked mostly by their energy in the potential. The potential also searched for deeper bound states, from about 30 starts in which the ligand had already passed. By the potential, none was deep enough for its rise to the products to exceed the path's largest. DFT relaxed the adsorbed complex from a given start, which came from the matching slab of Hf.", "zero_point_terms": "They are harmonic, from the vibrations of 12 atoms at and around the reacting bonds, with all the others held.", "warnings": "The optimiser's points go through the program's interface for dynamics, which can warn of a trajectory's energy whenever the search jumps to an unrelated structure. A real change of electronic state at a given structure shows against its single point, and is then listed as a doubt."}, "known_errors": ["This sort missed our check against the temperatures at which chlorosilanes begin to exchange Cl for F on fluoride powders, which tests only an order. Over 14 cases, the path's highest point over the free reagent in r²SCAN+rVV10 put 16 of 22 like pairs (73%) in the measured order, where the mark was 75% and chance gives 50%. No other reagent or sort of surface was tested. Si(CH₃)₄, which doesn't react, lay above SiCl₄ on 5 of the 5 fluorides that have both values, where the mark was 5 of 6. No single step's measured barrier was found.", "A search with twice the effort and another seed led DFT to a highest saddle or a product over 0.1 eV lower in 8 of 28 repeated cases (by up to 1.19 eV), and to another sort of outcome in 3. On bare oxides alone, it found a lower one in 4 of 7. A finer k-mesh changed 14 cases' energies by 0.003 eV on average (0.4% of their mean size), and by at most 0.01.", "Molecules and crystals passed our check of the changes between like cases, against measured or tabulated enthalpies, which include the vibrations that these energies lack. r²SCAN+rVV10's mean errors, with their shares of the enthalpies' mean size, were 0.17 eV (5%) for 19 sublimations of halides, 0.10 eV (9%) for 13 gaseous dimers and adducts, 0.31 eV (33%) for 9 gas reactions that each exchange two to four F for Cl (half of it from InF₃ alone) and 0.33 eV (35%) for 4 reactions that form gaseous acetylacetonates. In the first two groups its values mostly lie above the enthalpies. On r²SCAN+rVV10's structures the four shares were 4, 8, 50 and 52% in HSE06-D3(BJ); 11, 10, 39 and 46% in rev-vdW-DF2; 43, 42, 41 and 53% in RPBE; 4, 5, 35 and 24% in ωB97M-V.", "Energies are electronic ones, extrapolated to no smearing, with no zero-point, thermal or entropy terms and no spin–orbit coupling. They hold for this slab and coverage, and the slab's size wasn't varied for this case."], "doubts": ["Some of these results are doubtful; see the notes after them."], "reacting_bonds": {"site_and_mechanism": "Si goes to a terminal F of the same Zr atom", "bonds_to_form": ["Cl169–Zr161", "Si166–F162"], "bonds_to_break": ["Si166–Cl169"], "bonds_free_to_break_or_stay": ["F162–Zr161"]}, "outcome": "One saddle was found on the path.", "values": [{"quantity": "barrier", "definition": "The energy of the saddle less that of the adsorbed complex. The path itself starts 0.20 eV above the latter, and no barrier between those two was calculated.", "eV": {"r²SCAN+rVV10": 0.76, "HSE06-D3(BJ)": 0.76, "rev-vdW-DF2": 0.7, "RPBE": 0.31, "ωB97M-V": 0.84}, "agreement": "The slab's 4 methods with dispersion span 0.14 eV, or 18% of r²SCAN+rVV10's value.", "zero_point_term_to_add_eV": {"r²SCAN+rVV10": 0.01}}, {"quantity": "saddle's energy from the gas", "definition": "The energy of the saddle less that of the reactants apart. It's negative where the saddle lies below the gas's level.", "eV": {"r²SCAN+rVV10": 0.17, "HSE06-D3(BJ)": 0.2, "rev-vdW-DF2": 0.32, "RPBE": 1.04, "ωB97M-V": 0.21}, "agreement": "The slab's 4 methods with dispersion agree on the sign, and span 0.15 eV, or 88% of r²SCAN+rVV10's value. RPBE, without dispersion, has the same sign as r²SCAN+rVV10.", "zero_point_term_to_add_eV": {"r²SCAN+rVV10": 0.03}}, {"quantity": "reverse barrier", "definition": "The energy of the saddle less that of the path's end.", "eV": {"r²SCAN+rVV10": 0.93, "HSE06-D3(BJ)": 0.97, "rev-vdW-DF2": 0.83, "RPBE": 0.81, "ωB97M-V": 0.92}, "agreement": "The slab's 4 methods with dispersion span 0.14 eV, or 15% of r²SCAN+rVV10's value.", "zero_point_term_to_add_eV": {"r²SCAN+rVV10": -0.01}}, {"quantity": "largest rise", "definition": "Each method's own largest rise from one state to a later one, between the reactants and the products, among the states that it calculated. In r²SCAN+rVV10 it's from the adsorbed complex to the saddle.", "eV": {"r²SCAN+rVV10": 0.76, "HSE06-D3(BJ)": 0.76, "rev-vdW-DF2": 0.7, "RPBE": 1.04, "ωB97M-V": 0.84}, "agreement": "The slab's 4 methods with dispersion span 0.14 eV, or 18% of r²SCAN+rVV10's value.", "zero_point_term_to_add_eV": {"r²SCAN+rVV10": 0.01}}, {"quantity": "adsorption energy", "definition": "The energy of the adsorbed complex less that of the reactants apart. It's negative where the gas binds, before it reacts. The whole face wasn't searched.", "eV": {"r²SCAN+rVV10": -0.6, "HSE06-D3(BJ)": -0.56, "rev-vdW-DF2": -0.38, "RPBE": 0.72, "ωB97M-V": -0.62}, "agreement": "The slab's 4 methods with dispersion agree on the sign, and span 0.24 eV, or 40% of r²SCAN+rVV10's value. RPBE, without dispersion, has the opposite sign to r²SCAN+rVV10.", "zero_point_term_to_add_eV": {"r²SCAN+rVV10": 0.02}}, {"quantity": "reaction energy", "definition": "The energy of the products apart less that of the reactants apart. It's negative where the step releases energy. The surface after was relaxed from this path's end, and may not be in its lowest form.", "eV": {"r²SCAN+rVV10": -0.27, "HSE06-D3(BJ)": -0.23, "rev-vdW-DF2": -0.19, "RPBE": -0.1, "ωB97M-V": -0.24}, "agreement": "The slab's 4 methods with dispersion agree on the sign, and span 0.08 eV, or 30% of r²SCAN+rVV10's value. RPBE, without dispersion, has the same sign as r²SCAN+rVV10.", "zero_point_term_to_add_eV": {"r²SCAN+rVV10": 0.01}}, {"quantity": "reaction energy before anything leaves", "definition": "The energy of the path's end less that of the reactants apart.", "eV": {"r²SCAN+rVV10": -0.76, "HSE06-D3(BJ)": -0.78, "rev-vdW-DF2": -0.51, "RPBE": 0.23, "ωB97M-V": -0.71}, "agreement": "The slab's 4 methods with dispersion agree on the sign, and span 0.27 eV, or 36% of r²SCAN+rVV10's value. RPBE, without dispersion, has the opposite sign to r²SCAN+rVV10.", "zero_point_term_to_add_eV": {"r²SCAN+rVV10": 0.04}}, {"quantity": "desorption energy of what leaves", "definition": "The energy of the products apart less that of the path's end. It includes the surface's relaxation afterwards, and no barrier to it was searched for.", "eV": {"r²SCAN+rVV10": 0.49, "HSE06-D3(BJ)": 0.55, "rev-vdW-DF2": 0.33, "RPBE": -0.33, "ωB97M-V": 0.47}, "agreement": "The slab's 4 methods with dispersion agree on the sign, and span 0.22 eV, or 45% of r²SCAN+rVV10's value. RPBE, without dispersion, has the opposite sign to r²SCAN+rVV10.", "zero_point_term_to_add_eV": {"r²SCAN+rVV10": -0.03}}, {"quantity": "reaction energy once the surface has settled", "definition": "The same equation's energy, with the surface after in the lowest form that a separate search found for the ligand on that atom. It was relaxed by DFT, at a cutoff of 570 eV throughout, and no path to it was calculated. This record's doubts don't cover that form. It counts from the lower form of the starting surface, and not from the path's own. Any moves count from a rebuilt surface, 0.06 eV below the prepared one in r²SCAN+rVV10, in which the Zr atom has 6 F as neighbours. r²SCAN+rVV10 chose those forms, and in rev-vdW-DF2, RPBE and HSE06-D3(BJ) the path's own starting surface is lower, and in rev-vdW-DF2, RPBE and HSE06-D3(BJ) the path's own product is lower.", "eV": {"r²SCAN+rVV10": -0.29, "rev-vdW-DF2": -0.2, "RPBE": -0.14, "HSE06-D3(BJ)": -0.25, "ωB97M-V": -0.24}, "agreement": "The slab's 4 methods with dispersion agree on the sign, and span 0.09 eV, or 31% of r²SCAN+rVV10's value. RPBE, without dispersion, has the same sign as r²SCAN+rVV10."}], "rate_constants": {"about": "log₁₀ of rates in s⁻¹ over one saddle at one site, by harmonic transition-state theory. Each takes its method's energies, and r²SCAN+rVV10's quantum vibrations of the atoms that the zero-point terms cover, with those under 50 cm⁻¹ raised to that. The spread is that of the methods with dispersion. It isn't the whole error, since tunnelling, other paths, anharmonic motion and the other atoms' entropy are left out. None is given where a barrier is too low for the theory, or from a molecule that the method binds by under 3kT. They haven't been checked against measurements, and aren't rates of growth or etching.", "tables": [{"of": "From the gas over the saddle. It's for a free site and an ideal gas at 1 Torr, and holds while adsorbed molecules mostly desorb again. None is given where they would mostly fill the site.", "rates": [{"celsius": 150, "log10_per_second": {"r²SCAN+rVV10": -2.8, "HSE06-D3(BJ)": -3.2, "rev-vdW-DF2": -4.6, "RPBE": -13.2, "ωB97M-V": -3.4}, "spread_in_decades": 1.8}, {"celsius": 250, "log10_per_second": {"r²SCAN+rVV10": -2.3, "HSE06-D3(BJ)": -2.6, "rev-vdW-DF2": -3.7, "RPBE": -10.6, "ωB97M-V": -2.7}, "spread_in_decades": 1.4}, {"celsius": 350, "log10_per_second": {"r²SCAN+rVV10": -1.9, "HSE06-D3(BJ)": -2.1, "rev-vdW-DF2": -3.1, "RPBE": -8.9, "ωB97M-V": -2.2}, "spread_in_decades": 1.2}]}, {"of": "From the adsorbed complex over the saddle. The molecule can desorb instead, so this doesn't rank gases by how readily they react.", "rates": [{"celsius": 150, "log10_per_second": {"r²SCAN+rVV10": 2.2, "HSE06-D3(BJ)": 2.2, "rev-vdW-DF2": 3.0, "RPBE": null, "ωB97M-V": 1.3}, "spread_in_decades": 1.7}, {"celsius": 250, "log10_per_second": {"r²SCAN+rVV10": 4.0, "HSE06-D3(BJ)": 4.0, "rev-vdW-DF2": 4.6, "RPBE": null, "ωB97M-V": 3.2}, "spread_in_decades": 1.4}, {"celsius": 350, "log10_per_second": {"r²SCAN+rVV10": 5.1, "HSE06-D3(BJ)": 5.1, "rev-vdW-DF2": 5.6, "RPBE": null, "ωB97M-V": 4.5}, "spread_in_decades": 1.1}]}, {"of": "Backwards from the path's end over the saddle. The molecule can desorb instead, so this doesn't rank gases by how readily they react.", "rates": [{"celsius": 150, "log10_per_second": {"r²SCAN+rVV10": 0.7, "HSE06-D3(BJ)": 0.2, "rev-vdW-DF2": 1.9, "RPBE": null, "ωB97M-V": 0.8}, "spread_in_decades": 1.7}, {"celsius": 250, "log10_per_second": {"r²SCAN+rVV10": 2.8, "HSE06-D3(BJ)": 2.4, "rev-vdW-DF2": 3.7, "RPBE": null, "ωB97M-V": 2.9}, "spread_in_decades": 1.3}, {"celsius": 350, "log10_per_second": {"r²SCAN+rVV10": 4.2, "HSE06-D3(BJ)": 3.9, "rev-vdW-DF2": 5.0, "RPBE": null, "ωB97M-V": 4.3}, "spread_in_decades": 1.1}]}]}, "states": {"about": "All of these are r²SCAN+rVV10's, unless a key names another method. An atom's number is its place in the cell, and a bonded neighbour is any atom within about 1.3 times the sum of the covalent radii, which at a saddle can be a mere contact. Energies count from the surface before the step, with any arriving gas far away. An imaginary wavenumber is from DFT's curvature along a direction that the optimiser's model gave, so its size is a lower limit. A slab's gap and edges are those of the whole thin slab at its k-points, surface states and underside included, so they aren't the material's own. Where a molecule has no bound empty level, its LUMO is a state of its box. The dipole is the whole cell's, and is positive where its positive end is on top.", "in_order": [{"state": "the surface before the step", "is": "a minimum", "lengths_Å": {"F162–Zr161": 1.89}, "bonded_neighbours_Å": {"Zr161": "F164 1.88, F162 1.89, F165 2.09, F146 2.10, F163 2.16, F141 2.16", "F162": "Zr161 1.89"}, "bader_charges_e": {"Zr161": 2.86, "F162": -0.67}, "gap_eV": {"r²SCAN+rVV10": 5.22, "HSE06-D3(BJ)": 6.74}, "band_edges_from_the_vacuum_eV": {"r²SCAN+rVV10": {"highest_filled": -10.55, "lowest_empty": -5.33}, "HSE06-D3(BJ)": {"highest_filled": -11.74, "lowest_empty": -4.99}}, "dipole_e_Å": -0.05}, {"state": "the arriving gas", "is": "a molecule of SiCl₄", "lengths_Å": {"Si166–Cl169": 2.02}, "bonded_neighbours_Å": {"Si166": "Cl170 2.02, Cl167 2.02, Cl168 2.02, Cl169 2.02", "Cl169": "Si166 2.02"}, "bader_charges_e": {"Si166": 3.03, "Cl169": -0.76}, "homo_lumo_gap_eV": {"r²SCAN+rVV10": 7.08, "HSE06-D3(BJ)": 7.89}}, {"state": "the adsorbed complex", "is": "a minimum off the path, the lowest that was found with the gas whole, which may lie at another site", "energy_eV": -0.6, "lengths_Å": {"Si166–Cl169": 2.0, "Cl167–Zr21": 3.28, "Cl167–Zr29": 3.75}, "bonded_neighbours_Å": {"Zr21": "F142 1.89, F111 2.03, F128 2.07, F141 2.09, F127 2.12, F114 2.15, F110 2.22", "Zr29": "F147 1.89, F125 2.06, F129 2.07, F131 2.09, F134 2.11, F140 2.11, F130 2.19", "Si166": "Cl169 2.00, Cl168 2.01, Cl170 2.02, Cl167 2.08", "Cl167": "Si166 2.08", "Cl169": "Si166 2.00"}, "bader_charges_e": {"Zr21": 2.9, "Zr29": 2.9, "Si166": 3.03, "Cl167": -0.76, "Cl169": -0.73, "sum over the atoms from the gas": 0.07}, "gap_eV": {"r²SCAN+rVV10": 3.7, "HSE06-D3(BJ)": 4.7}, "dipole_e_Å": 0.22}, {"state": "the path's start", "is": "a minimum", "energy_eV": -0.4, "lengths_Å": {"Cl169–Zr161": 2.97, "Si166–F162": 3.28, "Si166–Cl169": 2.07, "F162–Zr161": 1.9}}, {"state": "the saddle", "is": "a saddle", "energy_eV": 0.17, "lengths_Å": {"Cl169–Zr161": 2.55, "Si166–F162": 1.78, "Si166–Cl169": 2.37, "F162–Zr161": 2.16}, "angles_deg": {"Si166–Cl169–Zr161": 91, "F162–Zr161–Cl169": 66, "Cl169–Si166–F162": 76, "Zr161–F162–Si166": 126}, "imaginary_wavenumber_per_cm": 68, "bonded_neighbours_Å": {"Zr161": "F164 1.87, F146 2.04, F165 2.11, F141 2.15, F162 2.16, F163 2.19, Cl169 2.55", "F162": "Si166 1.78, Zr161 2.16", "Si166": "F162 1.78, Cl168 2.02, Cl170 2.06, Cl167 2.07, Cl169 2.37", "Cl169": "Si166 2.37, Zr161 2.55"}, "bader_charges_e": {"Zr161": 2.82, "F162": -0.84, "Si166": 3.04, "Cl169": -0.64}, "gap_eV": {"r²SCAN+rVV10": 2.57, "HSE06-D3(BJ)": 3.61}, "dipole_e_Å": -0.17}, {"state": "the path's end", "is": "a minimum", "energy_eV": -0.76, "lengths_Å": {"Cl169–Zr161": 2.36, "Si166–F162": 1.62, "Si166–Cl169": 4.15, "F162–Zr161": 2.38}, "bonded_neighbours_Å": {"Zr161": "F164 1.88, F146 2.05, F141 2.13, F165 2.17, F163 2.25, F162 2.38, Cl169 2.36", "F162": "Si166 1.62, Zr161 2.38", "Si166": "F162 1.62, Cl167 2.00, Cl168 2.00, Cl170 2.01", "Cl169": "Zr161 2.36"}, "bader_charges_e": {"Zr161": 2.77, "F162": -0.87, "Si166": 3.13, "Cl169": -0.59}, "gap_eV": {"r²SCAN+rVV10": 3.38, "HSE06-D3(BJ)": 4.4}, "dipole_e_Å": 0.29}, {"state": "the surface after the step", "is": "a minimum", "lengths_Å": {"Cl169–Zr161": 2.35}, "bonded_neighbours_Å": {"Zr161": "F164 1.87, F146 2.09, F165 2.09, F163 2.15, F141 2.16, Cl169 2.35", "Cl169": "Zr161 2.35"}, "bader_charges_e": {"Zr161": 2.77, "Cl169": -0.6}, "gap_eV": {"r²SCAN+rVV10": 3.47, "HSE06-D3(BJ)": 4.5}, "band_edges_from_the_vacuum_eV": {"r²SCAN+rVV10": {"highest_filled": -8.81, "lowest_empty": -5.34}, "HSE06-D3(BJ)": {"highest_filled": -9.5, "lowest_empty": -4.99}}, "dipole_e_Å": -0.06}, {"state": "the leaving gas", "is": "a molecule of SiCl₃F", "lengths_Å": {"Si166–F162": 1.57}, "bonded_neighbours_Å": {"F162": "Si166 1.57", "Si166": "F162 1.57, Cl170 2.01, Cl168 2.01, Cl167 2.01"}, "bader_charges_e": {"F162": -0.86, "Si166": 3.14}, "homo_lumo_gap_eV": {"r²SCAN+rVV10": 7.46, "HSE06-D3(BJ)": 8.18}}]}, "structures": {"about": "Positions in Å of the reacting groups and the atoms that hold them, with the vacuum along +z. The minima and saddles are r²SCAN+rVV10's. The slab is periodic in its plane, so two bonded atoms may be printed a cell apart.", "the path's start": "F141 7.92 9.62 18.83; F146 10.63 7.82 18.31; Zr161 9.59 8.72 19.85; F162 9.67 10.12 21.13; F163 10.67 10.38 18.79; F164 10.40 7.50 21.02; F165 8.32 7.09 19.25; Si166 6.74 10.04 22.61; Cl167 4.83 9.76 23.19; Cl168 7.94 10.35 24.19; Cl169 7.33 8.27 21.70; Cl170 6.86 11.58 21.32", "the saddle": "F141 8.02 9.66 18.66; F146 10.57 7.77 18.30; Zr161 9.59 8.74 19.81; F162 9.33 10.54 20.97; F163 10.66 10.38 18.83; F164 10.96 8.23 20.97; F165 8.40 7.08 19.28; Si166 8.44 10.67 22.50; Cl167 6.76 10.46 23.69; Cl168 10.03 10.33 23.70; Cl169 7.92 8.49 21.71; Cl170 8.17 12.66 22.05", "the path's end": "F141 8.06 9.68 18.68; F146 10.78 7.70 18.58; Zr161 9.59 8.79 19.86; F162 9.03 10.94 20.74; F163 10.64 10.46 18.77; F164 11.12 9.03 20.93; F165 8.44 7.13 19.06; Si166 9.39 12.19 21.69; Cl167 7.64 12.98 22.26; Cl168 10.43 11.47 23.23; Cl169 8.32 8.18 21.75; Cl170 10.48 13.45 20.57"}, "notes_on_the_results": {"doubts": ["In the adsorbed complex, from which the barrier counts, the gas lies 5 Å from the reacting atom. In r²SCAN+rVV10 0.20 eV of that value is its move from there to the path's start."]}, "run_times": ["search for a molecule's low forms with the learned potential OrbMol-v2, 2 runs (5 atoms): 13 to 18 s each on 8 vCPUs (AMD EPYC).", "search for the step's paths with the learned potential PET-MAD and D3(BJ) (170 atoms): 6,122 s on 16 vCPUs (AMD EPYC).", "r²SCAN+rVV10 relaxation, with the learned potential PET-MAD choosing the steps, 15 runs (165 to 170 atoms): 68 to 343 s each on 16 vCPUs (AMD EPYC, AMD EPYC 9755, Intel Xeon, Intel Xeon 6975P-C).", "r²SCAN+rVV10 single point, with a search for lower electronic states, 18 runs (165 to 170 atoms): 149 to 508 s each on 16 vCPUs (AMD EPYC, AMD EPYC 9755, Intel Xeon, Intel Xeon Platinum 8488C).", "r²SCAN+rVV10 relaxation of a molecule in the DFT code, with the learned potential PET-MAD choosing the steps, 3 runs (5 atoms): 16 to 25 s each on 8 vCPUs (AMD EPYC).", "r²SCAN+rVV10 single point of a molecule in the DFT code, with a search for lower electronic states, 5 runs (5 atoms): 22 to 36 s each on 8 vCPUs (AMD EPYC).", "r²SCAN+rVV10 search for saddles and their ends in the DFT code, with the learned potential PET-MAD choosing the steps (170 atoms): 2,460 s on 16 vCPUs (AMD EPYC).", "rev-vdW-DF2 single point of a molecule in the DFT code, with a search for lower electronic states, 4 runs (5 atoms): 15 to 26 s each on 8 vCPUs (AMD EPYC, Intel Xeon).", "RPBE single point of a molecule in the DFT code, with a search for lower electronic states, 4 runs (5 atoms): 8 to 19 s each on 8 vCPUs (AMD EPYC).", "HSE06-D3(BJ) single point of a molecule in the DFT code, with a search for lower electronic states, 4 runs (5 atoms): 16 to 28 s each on 8 vCPUs (AMD EPYC, Intel Xeon).", "ωB97M-V single point of a molecule in the DFT code, with a search for lower electronic states, 4 runs (5 atoms): 55 to 99 s each on 8 vCPUs (AMD EPYC, Intel Xeon).", "rev-vdW-DF2 single point, with a search for lower electronic states, 4 runs (165 to 170 atoms): 91 to 187 s each on 16 vCPUs (AMD EPYC, AMD EPYC 9755, Intel Xeon 6975P-C).", "RPBE single point, with a search for lower electronic states, 4 runs (165 to 170 atoms): 73 to 146 s each on 16 vCPUs (AMD EPYC 9755, Intel Xeon, Intel Xeon 6975P-C).", "HSE06-D3(BJ) single point, with a search for lower electronic states (165 atoms): 20 s on one H200.", "ωB97M-V single point, with a search for lower electronic states (165 atoms): 54 s on one H200.", "rev-vdW-DF2 single points on 4 structures in the DFT code, with a search for lower electronic states (170 atoms): 382 s on 16 vCPUs (Intel Xeon).", "RPBE single points on 4 structures in the DFT code, with a search for lower electronic states (170 atoms): 266 s on 16 vCPUs (AMD EPYC).", "HSE06-D3(BJ) single points on 4 structures in the DFT code, with a search for lower electronic states (170 atoms): 97 s on one H200.", "ωB97M-V single points on 4 structures in the DFT code, with a search for lower electronic states (170 atoms): 259 s on one H200.", "r²SCAN+rVV10 force constants by finite differences in the DFT code, 6 runs (165 to 170 atoms): 556 to 1,797 s each on 16 vCPUs (AMD EPYC, Intel Xeon, Intel Xeon 6975P-C).", "r²SCAN+rVV10 force constants by finite differences in the DFT code, 2 runs (5 atoms): 74 to 107 s each on 8 vCPUs (AMD EPYC, Intel Xeon).", "search for bound states with the learned potential PET-MAD and D3(BJ) (170 atoms): 400 s on 16 vCPUs (Intel Xeon).", "HSE06-D3(BJ) single point, with a search for lower electronic states, 3 runs (165 to 170 atoms): 23 to 32 s each on one H100.", "ωB97M-V single point, with a search for lower electronic states, 3 runs (165 to 170 atoms): 76 to 79 s each on one H100.", "search for low forms with the learned potential PET-MAD and D3(BJ), 3 runs (160 to 165 atoms): 2,609 to 4,687 s each on 16 vCPUs (AMD EPYC, Intel Xeon).", "search for low forms with the learned potential PET-MAD and D3(BJ) (165 atoms): 3,458 s on 32 vCPUs (AMD EPYC).", "r²SCAN+rVV10 relaxation of a molecule in the DFT code, with the learned potential OrbMol-v2 choosing the steps, 2 runs (5 atoms): 16 to 17 s each on 16 vCPUs (AMD EPYC)."]}